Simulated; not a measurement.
{"formula": "YScPdCu", "space_group": "F-43m", "property": "plasma frequency and Fermi velocity", "method": {"name": "r²SCAN", "program": "The DFT code and BoltzTraP2 26.3.1", "known_error": "In our tests on 28 metals, its plasma frequencies missed the measured ones by 13% in the median and were mostly too high, most of all in the magnets Fe and FeSn, at 1.7 and 2.6 times the measured."}, "notes": ["BoltzTraP2 interpolated the bands from 104 irreducible k-points. The sums over the Fermi surface are at 300 K, without spin–orbit coupling. The plasma frequency is Drude's, unscreened. All electrons are taken to have one mean free path λ, which isn't calculated. Correlations that make electrons heavier are left out."], "values": {"plasma_frequency_eV": 5.54, "rms_fermi_velocity_1e5_m_per_s": 5.67, "resistivity_times_mean_free_path_1e-16_ohm_m2": 9.5}, "structure": {"cell": {"a": 6.765}, "sites": [["Y", "4a", 0, 0, 0], ["Sc", "4b", 0.5, 0.5, 0.5], ["Pd", "4c", 0.25, 0.25, 0.25], ["Cu", "4d", 0.75, 0.75, 0.75]], "relaxed_in": "r²SCAN", "starting_structure": "a calculated one from the Alexandria database"}, "ground_state": {"method": "r²SCAN", "program": "dft", "energy_above_hull_meV_per_atom": 56, "magnetic_order": "none"}, "notes_on_the_results": {"notes": ["On their own k-mesh, these sums have 0.70 states per eV and atom at the Fermi level."]}, "run_times": {"this_property": ["r²SCAN single point with band energies, 3 runs (4 atoms, 8×8×8 k-mesh): from 9 s (bands at 45 k-points) to 34 s (bands at 320 k-points) on 4 vCPUs (Intel Xeon), summing to 56 s.", "BoltzTraP2, band interpolation and Boltzmann transport, 2 runs (4 atoms, 4 bands): 9 s (104 irreducible k-points) and 10 s (45 irreducible k-points) on 4 vCPUs (AMD EPYC).", "Together these used 5.0 vCPU-minutes."]}}